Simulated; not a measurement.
{"formula": "C19H20O", "space_group": "Cmc2_1", "property": "electric field gradients and quadrupole couplings", "method": {"name": "r²SCAN+rVV10", "program": "dft", "known_error": "In our tests on 74 crystals, 83 quadrupole couplings of various elements lay typically 10% from the measured ones, and within 25% four times in five, though small ones can be far off."}, "notes": ["The gradients are for atoms at rest. Vzz is the tensor's principal value of largest size. A coupling is the size of eQVzz/h, for the isotope's tabulated quadrupole moment Q (Stone, IAEA, INDC(NDS)-0833, 2021). A site's number counts its element's sites in the structure's order.", "Our tests had no ²H. Where water or a CH₃, NH₃ or NH₄ group turns, a measured coupling is an average, and can be far smaller.", "The remaining notes are on the crystal's structure and ground state.", "In a crystal of molecules, the gap in r²SCAN+rVV10 was typically 35 to 45% narrower than by G₀W₀ in our tests."], "values": {"sites": {"C1": {"Vzz_1e21_V_per_m2": 0.59, "asymmetry": 0.72}, "C2": {"Vzz_1e21_V_per_m2": 0.72, "asymmetry": 0.25}, "C3": {"Vzz_1e21_V_per_m2": 5.3, "asymmetry": 0.13}, "C4": {"Vzz_1e21_V_per_m2": -0.68, "asymmetry": 0.13}, "C5": {"Vzz_1e21_V_per_m2": 1.2, "asymmetry": 0.02}, "C6": {"Vzz_1e21_V_per_m2": 2.64, "asymmetry": 0.36}, "C7": {"Vzz_1e21_V_per_m2": 2.47, "asymmetry": 0.64}, "C8": {"Vzz_1e21_V_per_m2": 0.86, "asymmetry": 0.26}, "C9": {"Vzz_1e21_V_per_m2": 2.83, "asymmetry": 0.1}, "C10": {"Vzz_1e21_V_per_m2": 2.77, "asymmetry": 0.11}, "C11": {"Vzz_1e21_V_per_m2": 3.1, "asymmetry": 0.03}, "C12": {"Vzz_1e21_V_per_m2": 2.94, "asymmetry": 0.06}, "H1": {"Vzz_1e21_V_per_m2": 2.73, "asymmetry": 0.02, "isotope": "2H", "quadrupole_coupling_size_MHz": 0.189, "highest_NQR_line_MHz": 0.143}, "H2": {"Vzz_1e21_V_per_m2": 2.81, "asymmetry": 0.04, "isotope": "2H", "quadrupole_coupling_size_MHz": 0.194, "highest_NQR_line_MHz": 0.148}, "H3": {"Vzz_1e21_V_per_m2": 2.81, "asymmetry": 0.03, "isotope": "2H", "quadrupole_coupling_size_MHz": 0.194, "highest_NQR_line_MHz": 0.147}, "H4": {"Vzz_1e21_V_per_m2": 2.83, "asymmetry": 0.04, "isotope": "2H", "quadrupole_coupling_size_MHz": 0.196, "highest_NQR_line_MHz": 0.149}, "H5": {"Vzz_1e21_V_per_m2": 2.87, "asymmetry": 0.03, "isotope": "2H", "quadrupole_coupling_size_MHz": 0.198, "highest_NQR_line_MHz": 0.15}, "H6": {"Vzz_1e21_V_per_m2": 2.84, "asymmetry": 0.05, "isotope": "2H", "quadrupole_coupling_size_MHz": 0.196, "highest_NQR_line_MHz": 0.149}, "H7": {"Vzz_1e21_V_per_m2": 2.86, "asymmetry": 0.06, "isotope": "2H", "quadrupole_coupling_size_MHz": 0.197, "highest_NQR_line_MHz": 0.151}, "H8": {"Vzz_1e21_V_per_m2": 2.78, "asymmetry": 0.03, "isotope": "2H", "quadrupole_coupling_size_MHz": 0.192, "highest_NQR_line_MHz": 0.145}, "H9": {"Vzz_1e21_V_per_m2": 2.84, "asymmetry": 0.06, "isotope": "2H", "quadrupole_coupling_size_MHz": 0.196, "highest_NQR_line_MHz": 0.15}, "H10": {"Vzz_1e21_V_per_m2": 2.83, "asymmetry": 0.06, "isotope": "2H", "quadrupole_coupling_size_MHz": 0.195, "highest_NQR_line_MHz": 0.15}, "H11": {"Vzz_1e21_V_per_m2": 2.93, "asymmetry": 0.06, "isotope": "2H", "quadrupole_coupling_size_MHz": 0.203, "highest_NQR_line_MHz": 0.155}, "O": {"Vzz_1e21_V_per_m2": -17.8, "asymmetry": 0.37, "Vzz_axis": "at 90° to its shortest bond (to C)", "isotope": "17O", "quadrupole_coupling_size_MHz": 11.0, "highest_NQR_line_MHz": 3.23}}}, "structure": {"cell": {"a": 13.526, "b": 14.812, "c": 7.113}, "sites": [["C", "4a", 0, 0.1376, 0], ["C", "4a", 0, 0.1933, 0.1802], ["C", "4a", 0, 0.1878, 0.8101], ["C", "4a", 0, 0.2919, 0.7933], ["C", "4a", 0, 0.3194, 0.5855], ["C", "8b", 0.0538, 0.394, 0.0352], ["C", "8b", 0.087, 0.3336, 0.8963], ["C", "8b", 0.092, 0.0769, 1.0014], ["C", "8b", 0.1211, 0.4402, 0.1473], ["C", "8b", 0.1871, 0.3198, 0.8663], ["C", "8b", 0.2215, 0.4259, 0.1174], ["C", "8b", 0.2546, 0.3668, 0.9782], ["H", "4a", 0, 0.147, 0.2999], ["H", "4a", 0, 0.3929, 0.5741], ["H", "8b", 0.0654, 0.2358, 0.1929], ["H", "8b", 0.0653, 0.2931, 0.5145], ["H", "8b", 0.0926, 0.0324, 0.8796], ["H", "8b", 0.0897, 0.0349, 0.127], ["H", "8b", 0.0968, 0.4861, 0.2567], ["H", "8b", 0.1603, 0.1164, 1.0032], ["H", "8b", 0.1666, 0.1427, 0.4582], ["H", "8b", 0.2129, 0.2733, 0.7588], ["H", "8b", 0.2255, 0.0387, 0.704], ["O", "4a", 0, 0.1428, 0.6672]], "relaxed_in": "r²SCAN+rVV10", "starting_structure": "a measured one from the Crystallography Open Database"}, "ground_state": {"method": "r²SCAN+rVV10", "program": "dft", "energy_above_hull_meV_per_atom": 128, "magnetic_order": "none"}, "notes_on_the_results": {"notes": ["By Löwdin's projections, O's p orbital along the axis of Vzz holds 1.84 electrons, and the two across it 1.44 each on average. These counts move charge from anions to cations, so they compare only between sites with like neighbours, and to about 0.03 electron. In our tests such counts followed large changes of a gradient, but not always those of about 10%.", "The remaining notes are on the crystal's structure and ground state.", "Its volume ends 7% smaller than in the measured structure from which it began. The calculation leaves out thermal and zero-point expansion."]}, "run_times": {"this_property": ["r²SCAN+rVV10 single point with electric field gradients (80 atoms, 54 k-points): 33 s on 16 vCPUs (Intel Xeon).", "r²SCAN+rVV10 single point (80 atoms, 54 k-points): 84 s on 16 vCPUs (Intel Xeon).", "Together these used 31 vCPU-minutes."]}}